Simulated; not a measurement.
{"formula": "BiSCl", "space_group": "Pnma", "property": "relaxed structure and ground state", "method": {"name": "MS2", "program": "VASP 6.6.1", "in_general": "The crystal is relaxed with density functional theory in VASP, a plane-wave PAW code, using MS2, a meta-GGA functional, with spin. DFT starts from a learned potential's guess (PET-MAD or PET-OMat) where that lies near the starting structure, and from the starting structure too where the guess goes far. A few collinear magnetic orders are tried wherever a moment survives, and the relaxation keeps the starting symmetry unless such an order lowers it. All this is at 0 K, for perfectly ordered crystals, without zero-point energy, spin–orbit coupling, a Hubbard U or long-range dispersion forces. VASP gives the energies, forces and stresses, and our own optimiser moves the atoms and the cell, with the stress corrected for the finite cutoff. In our tests, runs on one structure settled in states up to 0.17 eV per atom apart, and volumes were up to 8% too small.", "caveats": ["Spin–orbit coupling, which is left out, may narrow this gap. In our tests on 266 insulators with bismuth, pooled over methods from PBE and r²SCAN to hybrids and G₀W₀, it took 0.45 eV off the gap in the median, and up to 1.7."]}, "structure": {"cell": {"a": 7.636, "b": 3.954, "c": 10.765}, "sites": [["Bi", "4c", 0.1277, 0.25, 0.1299], ["S", "4c", 0.3115, 0.25, 0.4633], ["Cl", "4c", 0.0404, 0.25, 0.7128]], "relaxed_in": "MS2", "starting_structure": "a measured one from the Crystallography Open Database", "before_relaxation": {"space_group": "Pnma", "cell": {"a": 7.751, "b": 3.995, "c": 9.992}, "sites": [["Bi", "4c", 0.1397, 0.25, 0.1323], ["S", "4c", 0.3214, 0.25, 0.4514], ["Cl", "4c", 0.0194, 0.25, 0.6927]]}}, "values": {"volume_Å3_per_atom": 27.09, "density_g_per_cm3": 5.65, "formation_energy_eV_per_atom": -0.697, "band_gap_eV": 2.18, "least_direct_gap_eV": 2.22, "magnetic_order": "none"}, "measured": ["Measured at an unlisted temperature: a = 7.751 Å, b = 3.995 Å and c = 9.992 Å (Voutsas and Rentzeperis, Zeitschrift für Kristallographie 152, 109, 1980; COD 8103601). The relaxed volume is 5.0% larger. In the measured cell, the relaxed fractional coordinates put every atom within 0.26 Å of its measured place."], "notes_on_the_results": {"notes": ["Relaxed BiSCl: space group Pnma, 12 atoms in the primitive cell, 27.09 Å³ per atom, 5.65 g/cm³", "Neighbours: Bi has 3 S (1 at 2.62 and 2 at 2.71 Å) and 4 Cl (2 at 2.90 and 2 at 3.34 Å). S has 3 Bi (1 at 2.62 and 2 at 2.71 Å). Cl has 4 Bi (2 at 2.90 and 2 at 3.34 Å, the nearest two 86° apart). The shortest Bi–Bi distance is 3.94 Å.", "The strongest bonds, judged by their lengths, form chains, and the shortest contact between those is Bi–Cl at 3.34 Å.", "Formation energy: −0.697 eV per atom, from rhombohedral Bi (space group R-3m), orthorhombic S₈ (space group Fddd) and Cl₂ molecules.", "Magnetism: no moments survive from a start with parallel spins.", "Band gap (MS2): 2.18 eV, indirect, from a point near k = (0, 0.2, 0) to Γ. The least direct gap is 2.22 eV, at Γ. Spin–orbit coupling, which is left out, may narrow this gap. In our tests on 266 insulators with bismuth, pooled over methods from PBE and r²SCAN to hybrids and G₀W₀, it took 0.45 eV off the gap in the median, and up to 1.7. Here k is in the reciprocal axes of the conventional cell."]}, "run_times": {"this_calculation": ["VASP, MS2 single point (12 atoms, 16 k-points, spin-polarised, light settings): 3.4 min on 4 vCPUs (AMD EPYC).", "The learned potential PET-OMat, finite-difference Hessian to precondition DFT's relaxation, 3 runs (12 atoms): 10 to 12 s each on 4 vCPUs (AMD EPYC), summing to 33 s.", "VASP, MS2 relaxation, 2 runs (12 atoms, 16 k-points): 9.8 min (3 steps) and 19 min (10 steps) on 4 vCPUs (AMD EPYC).", "VASP, MS2 relaxation (12 atoms, 60 k-points, 3 steps): 2.7 min on 16 vCPUs (Intel Xeon).", "VASP, MS2 single point with band energies (12 atoms, 36 k-points, bands at 85 k-points): 4.1 min on 16 vCPUs (Intel Xeon).", "Together these used 4.0 vCPU-hours."]}}